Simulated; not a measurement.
{"material": "amorphous B₃₇H₃₀N₂₅C₈ at 2.038 g/cm³", "nominal_atomic_percent": {"B": 37.0, "C": 8.0, "H": 30.0, "N": 25.0}, "how_its_cells_were_made": "Learned potentials (NEPs) cooled 6 melts of about 125 atoms (starting temperature 3700 to 4000 K) at 8.2 to 540 K/ps, at the stated density. Of several coolings of each, the amorphous one of lowest energy was annealed by the learned potential PET-MAD. The amorphous ones were 6 from NEP89. VASP, in r²SCAN+rVV10 without spin, then relaxed each glass's atoms at 0 K. Springs hindered gas molecules from forming while it was hot. The density is an input. So fast a quench leaves far more dangling bonds than a real film has, and the composition may really crystallise or unmix.", "cells": 6, "density": {"method": "It's an input.", "g_per_cm3": 2.04}, "pressure": {"method": "The static pressure at that density, in r²SCAN+rVV10 by our DFT code.", "known_error": "It was within 1.5 GPa of VASP's in 19 films. It depends on the quench, and isn't a prediction of a deposited film's stress.", "gpa": 4.8}, "thermal_conductivity": {"method": "Calculated by the harmonic theory of Allen and Feldman, in r²SCAN+rVV10 without spin, by our plane-wave PAW DFT code. That relaxed each cell's atoms again at its volume, to 0.003 eV/Å, and found its force constants by perturbation theory, at 500 eV and the k-point (¼, ¼, ¼). They were interpolated to 4×4×4 wavevectors, with the long-ranged forces of the Born charges. A mode's diffusivity sums its couplings to the others by the heat flux, and we gave that sum's delta function a Gaussian's standard deviation of 2.2 to 2.4 meV, which is four spacings of the lower half of the modes. The modes have Bose–Einstein statistics, and the structure is frozen at every temperature. Anharmonicity, the long free paths of sound waves, any electrons' heat and a film's interfaces are left out.", "known_error": "It failed its check, and can read far too low. For 17 films of silicon nitride, silicon and carbon at room temperature, it gave a median 0.7 of the measured value, and 0.4 to 1.0 for eight in ten. It told them apart no better than one constant does. Hydrogenated silicon came out at a third of the measured value, and a bulk diamond-like carbon at under a tenth. Three carbon films read 0.8 to 1.5 at room temperature, and 0.4 to 0.9 at 100 K.", "numerical_tests": "In tests on ten networks' cells, more k-points moved the value at 300 K by 1% or less, and the Born charges' forces by up to 3%. Twice the atoms raised silicon's by 11%. VASP's force constants, with our own sum, agreed within about 1% in one cell.", "cautions": ["Some of these results are doubtful; see the notes after them."], "at_300_k_w_per_m_k": 1.18, "its_standard_error_over_the_cells": 0.03, "by_cell_at_300_k_w_per_m_k": {"1": 1.19, "2": 1.08, "3": 1.29, "4": 1.22, "5": 1.13, "6": 1.14}, "thermal_diffusivity_at_300_k_mm2_per_s": 0.556, "by_temperature_w_per_m_k": {"100 K": 0.374, "150 K": 0.615, "200 K": 0.832, "250 K": 1.02, "300 K": 1.18, "400 K": 1.41, "500 K": 1.57, "600 K": 1.68}, "notes_on_the_results": {"cautions": ["In cells 2, 3, 4, 5 and 6, halving or doubling the Gaussian changes the value at 100 K by 12 to 16%."]}}, "minimum_thermal_conductivity": {"method": "Cahill and Pohl's formula, for comparison, with the speeds of sound from Voigt's averages of VASP's r²SCAN+rVV10 elastic constants. For those a learned potential proposed how the ions follow a strain.", "known_error": "For 17 films, the value at 300 K was a median 0.75 of the measured one, and 0.55 to 1.5 for eight in ten. It told them apart no better than one constant does.", "longitudinal_and_transverse_speeds_km_per_s": [10.1, 5.66], "at_300_k_w_per_m_k": 1.9, "at_high_temperature_w_per_m_k": 3.2}, "thermodynamics": {"method": "Our harmonic sums over the same r²SCAN+rVV10 modes of our DFT code, at constant volume.", "known_error": "They weren't checked against measurements. They leave out anharmonicity, expansion, the glass transition and the configurational entropy.", "heat_capacity_j_per_g_k": {"100 K": 0.209, "150 K": 0.408, "200 K": 0.621, "250 K": 0.834, "300 K": 1.04, "400 K": 1.39, "500 K": 1.67, "600 K": 1.87}, "vibrational_entropy_at_300_k_j_per_k_and_mole_of_atoms": 6.12, "zero_point_energy_mev_per_atom": 189.0}, "vibrations": {"method": "Our sums over the same harmonic r²SCAN+rVV10 modes and Allen–Feldman diffusivities of our DFT code, with the cells pooled. A participation ratio is 1 where all atoms share a mode's energy equally.", "known_error": "They weren't checked against measurements. In four cells of various glasses, VASP's wavenumbers agreed within about 5 cm⁻¹ (root mean square). So small a cell describes the lowest band poorly, and overstates a localised mode's participation ratio.", "columns": ["per cent of the modes", "their mean diffusivity in mm²/s", "per cent of the conductivity at 300 K", "their mean participation ratio at Γ", "per cent of the infrared intensity at Γ, by the Born charges of every cell"], "by_wavenumber_per_cm": {"0 to 200": [4.7, 1.111, 24.9, 0.29, 0.2], "200 to 400": [12.2, 0.632, 32.2, 0.36, 1.5], "400 to 600": [14.3, 0.518, 23.1, 0.39, 3.1], "600 to 800": [14.1, 0.414, 12.5, 0.34, 6.6], "800 to 1000": [13.1, 0.275, 4.7, 0.29, 11.0], "1000 to 1200": [14.6, 0.175, 1.8, 0.24, 21.0], "1200 to 1400": [11.6, 0.165, 0.7, 0.19, 32.5], "1400 to 1600": [5.2, 0.129, 0.2, 0.1, 13.2], "1600 to 1800": [0.2, 0.004, 0.0, 0.01, 0.4], "1800 to 2000": [0.3, 0.009, 0.0, 0.01, 0.8], "2000 to 2200": [0.3, 0.0, 0.0, 0.01, 0.1], "2200 to 2400": [0.5, 0.006, 0.0, 0.01, 1.5], "2400 to 2600": [1.2, 0.001, 0.0, 0.01, 1.9], "2600 to 2800": [1.1, 0.002, 0.0, 0.01, 1.2], "2800 to 3000": [0.7, 0.001, 0.0, 0.01, 1.0], "3000 to 3200": [3.2, 0.001, 0.0, 0.02, 1.5], "3200 to 3400": [1.2, 0.0, 0.0, 0.01, 1.0], "3400 to 3600": [1.0, 0.0, 0.0, 0.01, 1.1], "3600 to 3800": [0.4, 0.0, 0.0, 0.01, 0.3]}}, "dielectric_response": {"method": "Perturbation theory in r²SCAN+rVV10 by our DFT code, on a shifted 2×2×2 mesh, with the ions' part from the harmonic modes at Γ. One soft mode can dominate that part in a cell, so these are medians over every cell.", "known_error": "These weren't checked against measurements, and defect levels in a quenched cell's gap can inflate them. In 16 cells the electronic constant was a median 7% above that of a method in VASP, and the static one 11%.", "electronic_dielectric_constant": 4.42, "static_dielectric_constant": 6.76, "mean_born_charges_e": {"B": 1.63, "C": -1.17, "H": -0.02, "N": -2.01}}, "notes_on_the_results": {"remarks": ["The cells together hold free molecules, which a real film might lose: 1 H2."]}, "run_times": ["r²SCAN+rVV10 relaxation, perturbation theory with a field and Allen–Feldman sums in our DFT code, 6 runs (124 to 128 atoms): 491 to 630 s each on 16 vCPUs (AMD EPYC)."]}